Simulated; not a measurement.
{"formula": "Zr3Ti2Zn3", "space_group": "Immm", "property": "magnetic ground state among collinear orders", "method": {"name": "r²SCAN", "program": "dft", "known_error": "On metals with no moment on V to Ni or in an f shell in our tests, it told rightly whether a magnet has a net moment or is an antiferromagnet in 4 of 7, gave moments to 7 of 18 that have no magnetic order, and made weak magnets' moments several times too large. Its competing phases and elements may have used any of our builds. Put on one zero, their energies agreed within 0.13 meV per atom in nine of ten, but about one magnetic run in fifty ended in another state."}, "notes": ["The moments are spins alone, and a site's is that within a sphere whose radius is about 0.4 of its atom's shortest bond.", "A label such as Zr1 counts that element's sites, in the structure's order.", "The polarisation is averaged over about 0.1 eV.", "r²SCAN can give a metal moments that are too large, or that the real one lacks, and can choose the wrong order."], "caution": "Some of these results are doubtful; see the notes after them.", "values": {"magnetic_order": "ferromagnetic", "kind_of_order_is_decided_in_this_method": false, "net_moment_μB_per_formula_unit": 1.37, "magnetisation_T": 0.11, "site_moments_μB": {"Zr1": -0.08, "Ti": 0.57}, "spin_polarisation_at_fermi_level_percent": 20, "list_of_orders": [{"order": "parallel spins", "energy_meV_per_magnetic_atom": 0}, {"order": "spins opposed in none of the Ti–Ti pairs at 2.86 Å and all at 9.22 Å", "energy_meV_per_magnetic_atom": 2.4}, {"order": "spins opposed in 1/4 of the Ti–Ti pairs at 2.86 Å and none at 9.22 Å", "energy_meV_per_magnetic_atom": 11.2}, {"order": "spins opposed in half of the Ti–Ti pairs at 2.86 Å and none at 9.22 Å", "energy_meV_per_magnetic_atom": 12.5}]}, "structure": {"cell": {"a": 3.32, "b": 4.63, "c": 18.993}, "sites": [["Zr", "2a", 0, 0, 0], ["Zr", "4j", 0.5, 0, 0.3752], ["Ti", "4i", 0, 0, 0.2427], ["Zn", "2c", 0.5, 0.5, 0], ["Zn", "4j", 0.5, 0, 0.1284]], "relaxed_in": "r²SCAN", "starting_structure": "a calculated one from the Alexandria database"}, "ground_state": {"method": "r²SCAN", "program": "dft", "energy_above_hull_meV_per_atom": 34}, "notes_on_the_results": {"notes": ["By their coarse meshes of k-points, the list's energies can be several meV off.", "The magnetic order is undecided, since the lowest states are too close to rank with confidence. One of them has opposed spins and no net moment, and the values are for another.", "This is the lowest state found from 13 collinear starts. The list's distances and energies, per Ti, are from rougher runs with fewer k-points, on the structure relaxed from parallel spins. With the full k-points, and relaxed only where that promised a gain, the best other state lies 1.3 meV per Ti higher. The list leaves out further states, from +12.6 up."]}}